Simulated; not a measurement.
{"formula": "EuReO4", "space_group": "Cmcm", "property": "Bader charges", "method": {"name": "r²SCAN, with Bader's analysis of the density", "program": "our DFT code", "known_error": "In our tests on over 100 crystals, our DFT code's and VASP's mean charges of an element differed by 0.01 e in the median, and by about 0.3 e at most, in perchlorates, where our DFT code's match a calculation with all the electrons."}, "notes": ["Sites are numbered by element in the order of the structure's list, and are given only where an element's atoms differ by 0.05 e or more.", "A Bader charge is not an oxidation state: in a salt it's usually smaller, and in an alloy it also counts how the atoms share the space.", "Our own script averages the atoms' charges, and gives any maximum of the density on a bond between two like atoms of a non-metal or metalloid to those atoms.", "Electrons between the atoms, as in an electride, count as an atom's unless the density has a maximum there.", "The values leave out spin–orbit coupling.", "The remaining notes are on the crystal's structure and ground state.", "r²SCAN puts Eu's filled 4f levels too high, which narrows the gap of a compound of divalent Eu or closes it, and its volume can be 5% too small. It also binds trivalent Eu too weakly, by about 0.6 eV for each Eu atom beyond its usual error, in our test against measurement.", "Without a U, r²SCAN can turn an insulating oxide or halide with moments into a metal.", "r²SCAN can choose the wrong magnetic order in a metal."], "caution": "The crystal's structure or ground state is in some doubt; see the notes after the results.", "values": {"mean_charges_e": {"Eu": 1.93, "Re": 2.75, "O": -1.17}, "charges_of_unlike_sites_e": {"O1": -1.06, "O2": -1.11, "O3": -1.25}, "mean_basin_volumes_Å3": {"Eu": 17.3, "Re": 9.8, "O": 13.3}}, "structure": {"cell": {"a": 3.818, "b": 15.177, "c": 5.534}, "sites": [["Eu", "4c", 0, 0.3114, 0.25], ["Re", "4c", 0, 0.084, 0.25], ["O", "4a", 0, 0, 0], ["O", "4c", 0, 0.5863, 0.25], ["O", "8f", 0, 0.1783, 0.0117]], "relaxed_in": "r²SCAN", "starting_structure": "a guess, made by putting other elements into another crystal's structure, and relaxing or resizing it with learned potentials"}, "ground_state": {"method": "r²SCAN", "program": "our DFT code", "energy_above_hull_meV_per_atom": 0, "magnetic_order": "antiferromagnetic", "kind_of_order_is_decided_in_this_method": false}, "notes_on_the_results": {"notes": ["The remaining notes are on the crystal's structure and ground state.", "Its Eu has a moment of about 6 μB, which marks it as trivalent, or nearly so. The real trivalent ion has no moment in its ground state, since its orbital moment, which is left out here, cancels its spin. r²SCAN also puts its one empty majority-spin 4f level at or just above the Fermi level, which closes any real gap or makes it far too narrow.", "The magnetic order is undecided, since the lowest states are too close to rank with confidence."]}, "run_times": {"this_property": ["Our DFT code, r²SCAN single point with Bader charges (24 atoms, 280 k-points, spin-polarised): 69 s on 16 vCPUs (AMD EPYC)."]}}